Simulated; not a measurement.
{"what": "the O 1s, Hf 4f, Zr 3d and Si 2p XPS lines at a defect", "defect": "a vacancy of O", "passivant": "2 H", "place": "0.3 Å into the orthorhombic Hf₀.₅Zr₀.₅O₂ from interface 1, orthorhombic Hf₀.₅Zr₀.₅O₂(100) under amorphous SiO₂", "stack": "orthorhombic Hf₀.₅Zr₀.₅O₂(100) on amorphous SiO₂", "series": ["XPS lines: the passivants of one O vacancy (at O233, a vacancy of O) in a stack of orthorhombic Hf₀.₅Zr₀.₅O₂(100) on amorphous SiO₂, by the passivant"], "model": "The clean cell has 261 atoms and is 11.3 × 11.3 Å in the plane. It repeats 13 Å of orthorhombic Hf₀.₅Zr₀.₅O₂ and 13 Å of amorphous SiO₂, with no vacuum. The periodic stack has 13 Å of orthorhombic Hf₀.₅Zr₀.₅O₂(100), at its own lattice, and 13 Å of amorphous SiO₂, with two abrupt interfaces and no hydrogen. The crystal's longest axis is normal to the interfaces, so it is polarised along them, and not across them. The glass was melted and quenched between the crystal's faces, with springs to keep the crystal whole, on the learned potential NEP89, and then annealed on the learned potential PET-MAD, while a restraint kept the layers from polarising along the normal. This one was chosen from 8 that r²SCAN relaxed, by their energies, gaps, built-in fields and odd coordinations. It was made with Hf, of which Zr then replaced half, in an ordered pattern. r²SCAN aged it by keeping whichever of 252 local disturbances lowered it, and relaxed its atoms and its period. It is one model of many possible local structures.", "method": "XPS binding energies by ΔSCF in VASP 6.6.1, with plane waves to 420 eV and PAW potentials, in the screened hybrid HSE06, the meta-GGA r²SCAN and the GGA PBEsol, each self-consistent. A binding energy is the total energy with one core electron taken from one atom, less the ground state's, with the atoms held. The valence electrons relax about the hole. The hole is spherical and has no spin, and the other core electrons are frozen, so there are no multiplets, spin–orbit splittings, satellites or widths. The structures were relaxed beforehand in our DFT code's HSE06. The runs have the one k-point (¼, ¼, ¼). The electron leaves the cell, and the hole's periodic images are removed by this study's own solution of Komsa and Pasquarello's model, with the layers' calculated optical permittivities. That leaves a lone hole at its nearest interface, with the thick layer on each side going on for ever, and with any layer of under 8.5 Å between them as it is. No layer has free carriers. The defect has the lowest form that a search found near its site, from starts that were built by rule or proposed by learned potentials. It's named as it was built, and its bonds show what it became. Only a few of the added and near atoms have a hole. Most near ones were picked for a bond to an added atom or for the largest change of their potential in our DFT code, so they aren't typical. Each charge has the spin that a search for lower electronic states found in our DFT code, and keeps it with the hole. Of the charges that stayed at the defect, those given are up to three that HSE06 has lowest as the Fermi level crosses the gap of orthorhombic Hf₀.₅Zr₀.₅O₂, with the one at its top, and the neutral one of a bare O vacancy. None under −4 was tried, and those over +4 only for some impurities and added protons. The defect's own images are removed by that model too, with static permittivities, and its cell is lined up with the clean stack at the far atoms. The PAW files are H, Hf_sv_GW, O, Si_GW and Zr_sv. VASP's warning from BRMIX comes once, as a charged cell's run starts from neutral atoms' densities, and is harmless there. Where mixing didn't settle, a run went on by direct minimisation, and any error from FEXCP is that first try's.", "known_errors": "Against measurements, this study's HSE06 values (r²SCAN's at metals) were off on average by 0.32 eV (28.4%) in 55 shifts of atoms at interfaces or defects (with the right sign in 50 of the 51 of 0.3 eV or more), 0.33 eV (12.1%) in 16 shifts between layers (with the right sign in 16 of the 16 of 0.3 eV or more) and 0.42 eV (42% of a typical shift of 1 eV) in 38 lines counted from another element's or from a metal's Fermi level. Our marks are 25% with nine right signs in ten for each of the first two groups, and 0.5 eV for the third. By those, the first misses. Without GeO₂'s values, whose miss led us to change Ge's PAW file, the first group was 0.29 eV (26.6%) off, and the first misses. 49 more measured values have no calculated one. A measured peak's assignment to a bonding is itself often inferred, and some were measured on another shell, as Ga's and Ge's 3d. Of the shifts in the first two groups, O's 12 were 0.50 eV (32.1%) off; Si's 36 were 0.20 eV (10.8%) off. As a test of the frozen core, HSE06's shifts between gas molecules were set against all-electron ΔSCF in PySCF: O 1s was, on average over 15 shifts, 0.02 eV (1%) off; Hf 4f was, on average over 3 shifts, 0.29 eV (21%) too large; Zr 3d was, in one shift, 0.09 eV (4%) too large; Si 2p was, on average over 5 shifts, 0.26 eV (12%) too large. In r²SCAN, a cell of twice the area moved six shifts in three clean stacks by up to 0.04 eV (4% of a shift of 1 eV), and a 4 × 4 mesh of k-points by up to 0.01. A shift between two layers includes this model's interface dipole. Its error can only be judged from the band offsets, which have the functional's own error too. Over this study's defects the size checks average 0.02, 0.03 and 0.07 eV at charges 0, ±1 and ±2 (about 9, 3 and 6% of the initial-state changes), though far-reaching forms have none. At ±3 and ±4, where few have one, the correction for the defect's images averages 0.4 eV (25%). No higher charge has one, so those are the least sure. ", "notes": ["With the defect in charge +4, the passivant has left the vacancy's neighbours, and bonds only to O250 and O243.", "With the defect in charge +2, 6 bonds beyond the defect's own atoms have formed or broken, so the changes include a rearrangement of the stack.", "With the defect in charge 0, Si169 lies 1.4 Å from its own site in the clean stack.", "A hole and its periodic images can pull an empty level under the filled ones, and the lowest state then has electrons in that level, which sudden photoemission need not put there. Where that happened or was likely, or the run didn't settle, the value is instead that of the state which direct minimisation reaches from the ground state's orbitals, with no empty bands, of which VASP warns. That is so in r²SCAN and PBEsol for Zr44 in charge +4."], "conventions": "A shift is positive where the binding energy is higher, and counts from a layer's mean line in the clean stack: O 1s, Hf 4f and Zr 3d from that of the orthorhombic Hf₀.₅Zr₀.₅O₂ and Si 2p from that of the amorphous SiO₂. A mean line is that of the layer's regular inner atoms, with their mean initial state and the mean screening of up to three of them. A shift's initial-state part is that of the core's Kohn–Sham level in the ground state, and its final-state part is the rest, which comes from how the hole is screened. Each binding energy is calculated as a difference from the same line in a gas, and put on an absolute scale by the measured O 1s at 539.9 eV in H₂O (as given in Huang, J. Chem. Theory Comput., 20, 7990, 2024) and Si 2p at 107.3 eV in SiH₄ (as given in Ozaki, arXiv:1607.05544, 2016). A shift uses no measured value. The valence edge of orthorhombic Hf₀.₅Zr₀.₅O₂ is its bulk's, at the layer's middle in the clean stack, in each functional's own bands, and a crystal's includes spin–orbit coupling. Its distance from this cell's last filled level is our DFT code's, with r²SCAN's for PBEsol. A measurement from the Fermi level is higher by that level's height over the edge. An IAO charge is an atom's charge in our DFT code's intrinsic atomic orbitals, in HSE06, without the hole. Atoms keep their numbers in the clean stack. A depth counts from the plane that divides two layers, which an interface's own atoms can lie on either side of. Interface 1 is orthorhombic Hf₀.₅Zr₀.₅O₂(100) under amorphous SiO₂. Interface 2 is orthorhombic Hf₀.₅Zr₀.₅O₂(100) over amorphous SiO₂. Added atoms follow the last. A change is an atom's binding energy with the defect, less its own in the clean stack. Places in Å count from the defect's centre, with z across the layers.", "mean_lines_of_the_clean_stack": [{"line": "Hf 4f", "layer": "orthorhombic Hf₀.₅Zr₀.₅O₂", "inner_atoms": 15, "of_which_a_hole_counts_in_the_mean": 3, "shift_eV": "the zero", "Hf 4f binding energy from the valence edge of orthorhombic Hf₀.₅Zr₀.₅O₂, less that of gaseous HfF₄ from the vacuum, eV": {"HSE06": -11.66, "r²SCAN": -10.88, "PBEsol": -10.62}, "standard_deviation_of_their_initial_state_shifts_in_PBEsol_eV": 0.1, "slope_of_the_layer's_initial_state_shifts_along_z_in_PBEsol_eV_per_nm": 0.14, "part of the line that is screening by the other layers, in the continuum model, eV": 0.06}, {"line": "Zr 3d", "layer": "orthorhombic Hf₀.₅Zr₀.₅O₂", "inner_atoms": 15, "of_which_a_hole_counts_in_the_mean": 3, "shift_eV": "the zero", "Zr 3d binding energy from the valence edge of orthorhombic Hf₀.₅Zr₀.₅O₂, less that of gaseous ZrF₄ from the vacuum, eV": {"HSE06": -11.93, "r²SCAN": -11.14, "PBEsol": -10.85}, "standard_deviation_of_their_initial_state_shifts_in_PBEsol_eV": 0.07, "slope_of_the_layer's_initial_state_shifts_along_z_in_PBEsol_eV_per_nm": 0.14, "part of the line that is screening by the other layers, in the continuum model, eV": 0.05}, {"line": "O 1s", "layer": "orthorhombic Hf₀.₅Zr₀.₅O₂", "inner_atoms": 46, "of_which_a_hole_counts_in_the_mean": 3, "shift_eV": "the zero", "O 1s binding energy from the valence edge of orthorhombic Hf₀.₅Zr₀.₅O₂, eV": {"HSE06": 527.29, "r²SCAN": 527.99, "PBEsol": 528.4}, "standard_deviation_of_their_initial_state_shifts_in_PBEsol_eV": 0.2, "slope_of_the_layer's_initial_state_shifts_along_z_in_PBEsol_eV_per_nm": 0.14, "part of the line that is screening by the other layers, in the continuum model, eV": 0.05}, {"line": "Si 2p", "layer": "amorphous SiO₂", "inner_atoms": 22, "of_which_a_hole_counts_in_the_mean": 3, "shift_eV": "the zero", "Si 2p binding energy from the valence edge of orthorhombic Hf₀.₅Zr₀.₅O₂, eV": {"HSE06": 100.08, "r²SCAN": 100.8, "PBEsol": 100.9}, "standard_deviation_of_their_initial_state_shifts_in_PBEsol_eV": 0.19, "slope_of_the_layer's_initial_state_shifts_along_z_in_PBEsol_eV_per_nm": -0.28, "part of the line that is screening by the other layers, in the continuum model, eV": -0.11}, {"line": "O 1s", "layer": "amorphous SiO₂", "inner_atoms": 40, "of_which_a_hole_counts_in_the_mean": 3, "shift_eV": {"HSE06": 1.84, "r²SCAN": 1.93, "PBEsol": 1.84}, "O 1s binding energy from the valence edge of orthorhombic Hf₀.₅Zr₀.₅O₂, eV": {"HSE06": 529.13, "r²SCAN": 529.92, "PBEsol": 530.24}, "standard_deviation_of_their_initial_state_shifts_in_PBEsol_eV": 0.16, "slope_of_the_layer's_initial_state_shifts_along_z_in_PBEsol_eV_per_nm": -0.28, "part of the line that is screening by the other layers, in the continuum model, eV": -0.11}], "the_same_atoms_in_the_clean_stack": [{"atom": "O250", "place": "at interface 1", "bonds_angstrom": {"Si175": 1.626, "Zr44": 2.019}, "bond_angles_degrees": [164], "iao_charge": -0.88, "O 1s shift, eV": {"HSE06": 0.4, "r²SCAN": 0.45, "PBEsol": 0.38}, "parts_of_PBEsol's_shift_eV": {"initial_state": -0.17, "final_state": 0.55}}, {"atom": "Hf46", "place": "1.3 Å into the orthorhombic Hf₀.₅Zr₀.₅O₂ from interface 1", "bonds_angstrom": {"O243": 1.934, "O117": 2.017, "O121": 2.048, "O225": 2.125, "O233": 2.138, "O98": 2.453, "O103": 2.643}, "iao_charge": 1.56, "Hf 4f shift, eV": {"HSE06": -0.11, "r²SCAN": -0.1, "PBEsol": -0.08}, "parts_of_PBEsol's_shift_eV": {"initial_state": -0.25, "final_state": 0.17}}, {"atom": "Zr44", "place": "1.5 Å into the orthorhombic Hf₀.₅Zr₀.₅O₂ from interface 1", "bonds_angstrom": {"O250": 2.019, "O97": 2.082, "O126": 2.084, "O103": 2.11, "O233": 2.195, "O119": 2.252, "O242": 2.482}, "iao_charge": 1.64, "Zr 3d shift, eV": {"HSE06": 0.32, "r²SCAN": 0.3, "PBEsol": 0.26}, "parts_of_PBEsol's_shift_eV": {"initial_state": 0.17, "final_state": 0.09}}, {"atom": "Si169", "place": "0.4 Å into the amorphous SiO₂ from interface 1", "bonds_angstrom": {"O254": 1.568, "O233": 1.604, "O214": 1.607, "O242": 1.668}, "iao_charge": 1.77, "Si 2p shift, eV": {"HSE06": -0.09, "r²SCAN": -0.15, "PBEsol": -0.18}, "parts_of_PBEsol's_shift_eV": {"initial_state": 0.33, "final_state": -0.51}}], "with_the_defect": [{"charge": "+4", "net_spin_moment_mu_B": 0, "Fermi levels at which our DFT code's HSE06 has it lowest of the charges that stayed at the defect, in eV over the valence edge of orthorhombic Hf₀.₅Zr₀.₅O₂ where that layer comes nearest, in a gap of 5.57 eV": [0.0, 2.8], "place": "0.4 Å into the amorphous SiO₂ from interface 1", "new_bonds_angstrom": {"Hf50–O92": 2.46, "O135–Si169": 1.61, "O243–H263": 0.97, "O250–H262": 1.01}, "broken_bonds_angstrom": {"Hf50–O135": 3.26, "Hf50–O242": 2.85}, "atoms_with_a_hole": [{"atom": "O250", "which": "bonded to the added H", "place": "0.4 Å into the amorphous SiO₂ from interface 1", "bonds_angstrom": {"H262": 1.013, "Si175": 1.705, "Zr44": 2.252}, "bond_angles_degrees": [102, 114, 138], "iao_charge": -0.81, "O 1s shift, eV": {"HSE06": 3.66, "r²SCAN": 3.61, "PBEsol": 3.35}, "parts_of_PBEsol's_shift_eV": {"initial_state": 2.23, "final_state": 1.12}, "change_eV": {"HSE06": 3.26, "r²SCAN": 3.16, "PBEsol": 2.97}, "parts_of_PBEsol's_change_eV": {"initial_state": 2.4, "final_state": 0.57}}, {"atom": "Hf46", "which": "5.5 Å from the defect's centre", "place": "1.4 Å into the orthorhombic Hf₀.₅Zr₀.₅O₂ from interface 1", "bonds_angstrom": {"O121": 1.987, "O117": 2.008, "O225": 2.035, "O243": 2.1, "O98": 2.157, "O103": 2.313}, "iao_charge": 1.59, "Hf 4f shift, eV": {"HSE06": 0.92, "r²SCAN": 0.85, "PBEsol": 0.78}, "parts_of_PBEsol's_shift_eV": {"initial_state": 0.65, "final_state": 0.13}, "change_eV": {"HSE06": 1.03, "r²SCAN": 0.95, "PBEsol": 0.85}, "parts_of_PBEsol's_change_eV": {"initial_state": 0.9, "final_state": -0.05}}, {"atom": "Zr44", "which": "2.6 Å from the defect's centre", "place": "1.5 Å into the orthorhombic Hf₀.₅Zr₀.₅O₂ from interface 1", "bonds_angstrom": {"O97": 1.96, "O126": 2.046, "O103": 2.049, "O119": 2.183, "O250": 2.252, "O242": 2.43}, "iao_charge": 1.66, "Zr 3d shift, eV": {"HSE06": 1.67, "r²SCAN": 1.58, "PBEsol": 1.46}, "parts_of_PBEsol's_shift_eV": {"initial_state": 1.48, "final_state": -0.02}, "change_eV": {"HSE06": 1.35, "r²SCAN": 1.28, "PBEsol": 1.2}, "parts_of_PBEsol's_change_eV": {"initial_state": 1.3, "final_state": -0.1}}, {"atom": "Si169", "which": "4.7 Å from the defect's centre", "place": "1.0 Å into the amorphous SiO₂ from interface 1", "bonds_angstrom": {"O254": 1.579, "O135": 1.612, "O214": 1.619, "O242": 1.695}, "iao_charge": 1.77, "Si 2p shift, eV": {"HSE06": 1.06, "r²SCAN": 0.95, "PBEsol": 0.83}, "parts_of_PBEsol's_shift_eV": {"initial_state": 1.26, "final_state": -0.43}, "change_eV": {"HSE06": 1.15, "r²SCAN": 1.1, "PBEsol": 1.01}, "parts_of_PBEsol's_change_eV": {"initial_state": 0.94, "final_state": 0.07}}], "near_atoms_angstrom": {"O250": [-0.48, 0.3, -0.02], "H262": [-1.03, -0.39, 0.47], "Si175": [1.1, -0.05, 0.51], "O132": [1.34, -1.48, -0.27], "O197": [2.22, 0.73, -0.35], "O229": [-1.08, -1.98, 0.82], "Zr44": [-1.47, 1.12, -1.87], "Hf49": [-0.43, -2.43, -1.11], "O126": [-1.41, -0.9, -2.2], "O242": [-1.82, 2.71, -0.07], "Zr42": [2.8, -0.88, -1.8], "O103": [-3.24, 0.76, -2.84], "O225": [-4.27, -1.0, -0.3], "H263": [4.5, -0.6, 0.33], "O243": [4.52, -0.59, -0.64], "O254": [-4.01, 2.02, 1.21], "Si169": [-3.31, 3.26, 0.53], "Si177": [-4.83, -2.25, 0.61], "Hf46": [-5.17, -0.04, -1.85], "O214": [-4.06, 3.64, -0.86], "O232": [5.32, -2.08, 1.72]}, "PBEsol's initial-state changes of the near atoms' lines, with no hole, eV": {"O250 1s": 2.4, "Si175 2p": 1.49, "O132 1s": 1.15, "O197 1s": 1.2, "O229 1s": 1.19, "Zr44 3d": 1.3, "Hf49 4f": 0.86, "O126 1s": 0.88, "O242 1s": 0.74, "Zr42 3d": 1.04, "O103 1s": 1.28, "O225 1s": 0.91, "O243 1s": 1.93, "O254 1s": 0.82, "Si169 2p": 0.94, "Si177 2p": 0.76, "Hf46 4f": 0.9, "O214 1s": 0.88, "O232 1s": 0.77}}, {"charge": "+2", "net_spin_moment_mu_B": 0, "Fermi levels at which our DFT code's HSE06 has it lowest of the charges that stayed at the defect, in eV over the valence edge of orthorhombic Hf₀.₅Zr₀.₅O₂ where that layer comes nearest, in a gap of 5.57 eV": [2.82, 3.89], "place": "0.7 Å into the amorphous SiO₂ from interface 1", "new_bonds_angstrom": {"Zr44–H262": 2.03, "Hf46–H262": 1.99, "Hf49–O250": 2.47, "O135–Si169": 1.59, "O135–H263": 0.98, "Si159–O205": 1.66}, "broken_bonds_angstrom": {"Zr34–O115": 2.89, "Hf49–O205": 3.37, "Hf50–O135": 3.29, "O135–Si159": 2.97}, "atoms_with_a_hole": [{"atom": "O250", "which": "3.6 Å from the defect's centre", "place": "at interface 1", "bonds_angstrom": {"Si175": 1.649, "Zr44": 2.071, "Hf49": 2.469}, "bond_angles_degrees": [90, 100, 161], "iao_charge": -0.87, "O 1s shift, eV": {"HSE06": 1.09, "r²SCAN": 1.1, "PBEsol": 1.0}, "parts_of_PBEsol's_shift_eV": {"initial_state": 0.5, "final_state": 0.5}, "change_eV": {"HSE06": 0.69, "r²SCAN": 0.66, "PBEsol": 0.62}, "parts_of_PBEsol's_change_eV": {"initial_state": 0.67, "final_state": -0.05}}, {"atom": "Hf46", "which": "bonded to the added H", "place": "1.2 Å into the orthorhombic Hf₀.₅Zr₀.₅O₂ from interface 1", "bonds_angstrom": {"O243": 1.957, "H262": 1.993, "O117": 2.007, "O121": 2.036, "O225": 2.085, "O103": 2.48, "O98": 2.814}, "iao_charge": 1.52, "Hf 4f shift, eV": {"HSE06": 0.17, "r²SCAN": 0.14, "PBEsol": 0.13}, "parts_of_PBEsol's_shift_eV": {"initial_state": 0.08, "final_state": 0.05}, "change_eV": {"HSE06": 0.27, "r²SCAN": 0.24, "PBEsol": 0.21}, "parts_of_PBEsol's_change_eV": {"initial_state": 0.33, "final_state": -0.12}}, {"atom": "Zr44", "which": "bonded to the added H", "place": "1.4 Å into the orthorhombic Hf₀.₅Zr₀.₅O₂ from interface 1", "bonds_angstrom": {"H262": 2.032, "O126": 2.067, "O250": 2.071, "O97": 2.087, "O103": 2.113, "O119": 2.218, "O242": 2.502}, "iao_charge": 1.6, "Zr 3d shift, eV": {"HSE06": 0.79, "r²SCAN": 0.75, "PBEsol": 0.68}, "parts_of_PBEsol's_shift_eV": {"initial_state": 0.71, "final_state": -0.03}, "change_eV": {"HSE06": 0.47, "r²SCAN": 0.45, "PBEsol": 0.41}, "parts_of_PBEsol's_change_eV": {"initial_state": 0.54, "final_state": -0.13}}, {"atom": "Si169", "which": "1.0 Å from the defect's centre", "place": "1.0 Å into the amorphous SiO₂ from interface 1", "bonds_angstrom": {"O254": 1.584, "O135": 1.595, "O214": 1.623, "O242": 1.695}, "iao_charge": 1.75, "Si 2p shift, eV": {"HSE06": 0.63, "r²SCAN": 0.54, "PBEsol": 0.44}, "parts_of_PBEsol's_shift_eV": {"initial_state": 0.85, "final_state": -0.41}, "change_eV": {"HSE06": 0.72, "r²SCAN": 0.69, "PBEsol": 0.62}, "parts_of_PBEsol's_change_eV": {"initial_state": 0.52, "final_state": 0.1}}], "near_atoms_angstrom": {"Si169": [0.07, 1.0, 0.31], "O254": [-0.61, -0.27, 0.96], "H262": [0.04, -1.19, -1.11], "O242": [1.62, 0.74, -0.32], "O214": [-0.63, 1.5, -1.07], "O135": [0.31, 2.3, 1.2], "Zr44": [1.8, -1.01, -2.1], "H263": [0.06, 2.38, 2.14], "Hf46": [-1.53, -2.14, -1.89], "O209": [0.17, 0.01, 3.45], "O119": [1.3, 0.92, -3.07], "O121": [-2.41, -0.41, -2.53], "O250": [3.06, -1.85, -0.69], "O225": [-0.74, -3.57, -0.6], "O103": [0.23, -1.35, -3.46], "O213": [-2.67, 2.13, 1.87], "O237": [3.07, 2.35, 1.46], "O126": [1.76, -3.03, -2.54], "O194": [-0.77, 2.42, 3.57], "Si185": [-0.5, 1.07, 4.49], "Si181": [-2.22, 3.05, 3.16]}, "PBEsol's initial-state changes of the near atoms' lines, with no hole, eV": {"Si169 2p": 0.52, "O254 1s": 0.56, "O242 1s": 0.54, "O214 1s": 0.64, "O135 1s": 1.75, "Zr44 3d": 0.54, "Hf46 4f": 0.33, "O209 1s": 0.74, "O119 1s": 0.68, "O121 1s": 0.35, "O250 1s": 0.67, "O225 1s": 0.49, "O103 1s": 0.48, "O213 1s": 0.66, "O237 1s": 0.94, "O126 1s": 0.45, "O194 1s": 0.97, "Si185 2p": 0.73, "Si181 2p": 0.66}}, {"charge": "0", "net_spin_moment_mu_B": 0, "Fermi levels at which our DFT code's HSE06 has it lowest of the charges that stayed at the defect, in eV over the valence edge of orthorhombic Hf₀.₅Zr₀.₅O₂ where that layer comes nearest, in a gap of 5.57 eV": [3.91, 4.97], "place": "0.3 Å into the amorphous SiO₂ from interface 1", "new_bonds_angstrom": {"Zr44–H262": 2.04, "Hf46–H262": 1.96, "O135–Si169": 1.66, "Si169–H263": 1.42}, "broken_bonds_angstrom": {"Si169–O242": 2.76}, "atoms_with_a_hole": [{"atom": "O250", "which": "4.1 Å from the defect's centre", "place": "at interface 1", "bonds_angstrom": {"Si175": 1.631, "Zr44": 2.052, "Hf49": 2.77}, "bond_angles_degrees": [85, 98, 165], "iao_charge": -0.88, "O 1s shift, eV": {"HSE06": 0.34, "r²SCAN": 0.4, "PBEsol": 0.34}, "parts_of_PBEsol's_shift_eV": {"initial_state": -0.17, "final_state": 0.51}, "change_eV": {"HSE06": -0.06, "r²SCAN": -0.05, "PBEsol": -0.04}, "parts_of_PBEsol's_change_eV": {"initial_state": 0.0, "final_state": -0.04}}, {"atom": "Hf46", "which": "bonded to the added H", "place": "1.3 Å into the orthorhombic Hf₀.₅Zr₀.₅O₂ from interface 1", "bonds_angstrom": {"H262": 1.964, "O243": 1.971, "O117": 2.011, "O121": 2.062, "O225": 2.085, "O103": 2.384, "O98": 2.803}, "iao_charge": 1.5, "Hf 4f shift, eV": {"HSE06": -0.29, "r²SCAN": -0.29, "PBEsol": -0.26}, "parts_of_PBEsol's_shift_eV": {"initial_state": -0.32, "final_state": 0.06}, "change_eV": {"HSE06": -0.19, "r²SCAN": -0.19, "PBEsol": -0.18}, "parts_of_PBEsol's_change_eV": {"initial_state": -0.07, "final_state": -0.11}}, {"atom": "Zr44", "which": "bonded to the added H", "place": "1.4 Å into the orthorhombic Hf₀.₅Zr₀.₅O₂ from interface 1", "bonds_angstrom": {"H262": 2.041, "O250": 2.052, "O97": 2.138, "O126": 2.144, "O103": 2.162, "O242": 2.166, "O119": 2.284}, "iao_charge": 1.61, "Zr 3d shift, eV": {"HSE06": 0.16, "r²SCAN": 0.16, "PBEsol": 0.13}, "parts_of_PBEsol's_shift_eV": {"initial_state": 0.13, "final_state": 0.0}, "change_eV": {"HSE06": -0.16, "r²SCAN": -0.14, "PBEsol": -0.14}, "parts_of_PBEsol's_change_eV": {"initial_state": -0.04, "final_state": -0.1}}, {"atom": "Si169", "which": "bonded to the added H", "place": "1.1 Å into the amorphous SiO₂ from interface 1", "bonds_angstrom": {"H263": 1.421, "O254": 1.609, "O214": 1.637, "O135": 1.662}, "iao_charge": 1.52, "Si 2p shift, eV": {"HSE06": -0.53, "r²SCAN": -0.6, "PBEsol": -0.6}, "parts_of_PBEsol's_shift_eV": {"initial_state": -0.07, "final_state": -0.53}, "change_eV": {"HSE06": -0.45, "r²SCAN": -0.45, "PBEsol": -0.43}, "parts_of_PBEsol's_change_eV": {"initial_state": -0.39, "final_state": -0.04}}], "near_atoms_angstrom": {"H262": [0.64, -0.99, -0.71], "O254": [0.55, 0.25, 1.42], "O214": [-0.13, 1.59, -0.82], "Si169": [0.07, 1.66, 0.8], "Hf46": [-0.87, -1.9, -1.58], "H263": [-1.19, 1.88, 1.41], "O242": [2.49, 0.94, -0.33], "O121": [-1.88, -0.19, -2.15], "Si162": [0.26, -0.54, 2.8], "Zr44": [2.42, -0.76, -1.67], "O135": [1.03, 3.02, 0.81], "O225": [-0.08, -3.3, -0.26], "O103": [0.83, -1.15, -3.08], "O210": [-1.34, -0.57, 3.1], "O241": [-3.55, 1.45, -0.05], "O250": [3.78, -1.47, -0.31], "O190": [-2.27, 3.45, -0.23], "O126": [2.45, -2.86, -2.12], "Si165": [-3.31, 2.82, 0.88], "O194": [-0.3, 2.61, 3.65], "O213": [-2.63, 2.79, 2.36], "Si181": [-1.69, 3.44, 3.52]}, "PBEsol's initial-state changes of the near atoms' lines, with no hole, eV": {"O254 1s": -0.23, "O214 1s": 0.04, "Si169 2p": -0.39, "Hf46 4f": -0.07, "O242 1s": -1.34, "O121 1s": -0.04, "Si162 2p": 0.06, "Zr44 3d": -0.04, "O135 1s": 2.12, "O225 1s": 0.04, "O103 1s": 0.13, "O210 1s": 0.13, "O241 1s": 0.0, "O190 1s": 0.1, "O126 1s": -0.16, "Si165 2p": 0.17, "O194 1s": 0.35, "O213 1s": 0.05, "Si181 2p": 0.16}}, {"charge": "−2", "net_spin_moment_mu_B": 0, "Fermi levels at which our DFT code's HSE06 has it lowest of the charges that stayed at the defect, in eV over the valence edge of orthorhombic Hf₀.₅Zr₀.₅O₂ where that layer comes nearest, in a gap of 5.57 eV": [4.98, 5.57], "place": "0.1 Å into the amorphous SiO₂ from interface 1", "new_bonds_angstrom": {"Zr44–H262": 1.89, "Hf46–H263": 1.99, "Hf48–O250": 2.35, "Si169–H263": 1.64}, "broken_bonds_angstrom": {"Hf46–O98": 2.87}, "atoms_with_a_hole": [{"atom": "O250", "which": "3.9 Å from the defect's centre", "place": "0.3 Å into the orthorhombic Hf₀.₅Zr₀.₅O₂ from interface 1", "bonds_angstrom": {"Si175": 1.641, "Zr44": 2.179, "Hf48": 2.346}, "bond_angles_degrees": [91, 120, 148], "iao_charge": -0.89, "O 1s shift, eV": {"HSE06": -0.07, "r²SCAN": 0.0, "PBEsol": 0.0}, "parts_of_PBEsol's_shift_eV": {"initial_state": -0.55, "final_state": 0.55}, "change_eV": {"HSE06": -0.47, "r²SCAN": -0.45, "PBEsol": -0.38}, "parts_of_PBEsol's_change_eV": {"initial_state": -0.38, "final_state": 0.0}}, {"atom": "Hf46", "which": "bonded to the added H", "place": "1.3 Å into the orthorhombic Hf₀.₅Zr₀.₅O₂ from interface 1", "bonds_angstrom": {"O243": 1.98, "H263": 1.988, "O121": 2.036, "O117": 2.078, "O225": 2.1, "O103": 2.341}, "iao_charge": 1.36, "Hf 4f shift, eV": {"HSE06": -1.32, "r²SCAN": -1.29, "PBEsol": -1.2}, "parts_of_PBEsol's_shift_eV": {"initial_state": -0.99, "final_state": -0.21}, "change_eV": {"HSE06": -1.22, "r²SCAN": -1.2, "PBEsol": -1.12}, "parts_of_PBEsol's_change_eV": {"initial_state": -0.73, "final_state": -0.39}}, {"atom": "Zr44", "which": "bonded to the added H", "place": "1.3 Å into the orthorhombic Hf₀.₅Zr₀.₅O₂ from interface 1", "bonds_angstrom": {"H262": 1.895, "O126": 2.16, "O250": 2.179, "O103": 2.216, "O242": 2.238, "O97": 2.274, "O119": 2.302}, "iao_charge": 1.23, "Zr 3d shift, eV": {"HSE06": -2.09, "r²SCAN": -1.88, "PBEsol": -1.72}, "parts_of_PBEsol's_shift_eV": {"initial_state": -1.4, "final_state": -0.32}, "change_eV": {"HSE06": -2.41, "r²SCAN": -2.18, "PBEsol": -1.98}, "parts_of_PBEsol's_change_eV": {"initial_state": -1.57, "final_state": -0.41}}, {"atom": "Si169", "which": "bonded to the added H", "place": "0.2 Å into the amorphous SiO₂ from interface 1", "bonds_angstrom": {"O254": 1.623, "H263": 1.636, "O214": 1.709, "O242": 2.169}, "iao_charge": 0.99, "Si 2p shift, eV": {"HSE06": -2.48, "r²SCAN": -2.58, "PBEsol": -2.4}, "parts_of_PBEsol's_shift_eV": {"initial_state": -1.16, "final_state": -1.24}, "change_eV": {"HSE06": -2.4, "r²SCAN": -2.43, "PBEsol": -2.22}, "parts_of_PBEsol's_change_eV": {"initial_state": -1.49, "final_state": -0.73}}], "near_atoms_angstrom": {"Si169": [-0.06, 1.03, 0.06], "H262": [1.37, -0.31, 0.27], "H263": [-1.47, 0.22, 0.24], "O254": [-0.04, 1.31, 1.66], "Hf46": [-1.36, -0.87, -1.41], "O225": [-0.49, -2.28, -0.12], "Zr44": [1.93, 0.25, -1.45], "O214": [-0.67, 2.48, -0.62], "O242": [1.87, 2.0, -0.06], "O103": [0.32, -0.21, -2.9], "Si162": [-0.28, 0.47, 2.99], "O235": [0.18, -1.07, 2.9], "O121": [-2.39, 0.77, -2.05], "O126": [2.08, -1.85, -1.92], "O243": [-2.98, -1.8, -0.75], "O119": [1.34, 2.16, -2.61], "O141": [2.75, 1.03, 2.27], "O210": [-1.87, 0.42, 3.33], "O250": [3.84, 0.09, -0.42], "Si154": [2.98, 2.22, 1.17], "O229": [2.5, -2.84, 1.09]}, "PBEsol's initial-state changes of the near atoms' lines, with no hole, eV": {"Si169 2p": -1.49, "O254 1s": -1.31, "Hf46 4f": -0.73, "O225 1s": -0.44, "Zr44 3d": -1.57, "O214 1s": -0.81, "O242 1s": -1.49, "O103 1s": -0.22, "Si162 2p": -0.73, "O235 1s": -0.59, "O121 1s": -0.39, "O126 1s": -0.5, "O243 1s": -0.67, "O119 1s": -0.51, "O141 1s": -0.71, "O210 1s": -0.48, "O250 1s": -0.38, "Si154 2p": -0.86, "O229 1s": -0.47}}], "agreement_of_the_functionals_on_the_changes": {"margin": 0.1, "all methods": {"on_each_atom's_sign": {"agree": 15, "disagree": 0, "too_close_to_tell": 1}, "on_each_pair's_order": {"agree": 115, "disagree": 0, "too_close_to_tell": 5}}, "r²SCAN against HSE06": {"on_each_atom's_sign": {"agree": 15, "disagree": 0, "too_close_to_tell": 1}, "on_each_pair's_order": {"agree": 115, "disagree": 0, "too_close_to_tell": 5}, "mean_difference": -0.00875, "mean_absolute_difference_as_percent_of_the_mean_size": 4.5, "mean_absolute_difference_in_changes_between_atoms_as_percent_of_their_mean_size": 4.5}, "PBEsol against HSE06": {"on_each_atom's_sign": {"agree": 15, "disagree": 0, "too_close_to_tell": 1}, "on_each_pair's_order": {"agree": 115, "disagree": 0, "too_close_to_tell": 5}, "mean_difference": -0.0112, "mean_absolute_difference_as_percent_of_the_mean_size": 11.8, "mean_absolute_difference_in_changes_between_atoms_as_percent_of_their_mean_size": 11.6}}, "median minutes for one hole on 32 CPUs, with each functional starting from the last one's orbitals": {"PBEsol": 6.7, "r²SCAN": 7.0, "HSE06": 41.0}, "run_times": ["single points of the ground state in VASP, in PBEsol, then r²SCAN, then HSE06, 5 runs (261 to 262 atoms): 3,065 to 6,824 s each on 32 vCPUs (AMD EPYC, Intel Xeon).", "single points with a core hole in VASP, in PBEsol, then r²SCAN, then HSE06, 35 runs (261 to 262 atoms): 2,295 to 9,051 s each on 32 vCPUs (AMD EPYC, Intel Xeon).", "single points with a core hole in VASP, in PBEsol, then r²SCAN, 2 runs (262 atoms): 1,066 to 3,876 s each on 32 vCPUs (Intel Xeon).", "single points with a core hole and no empty bands in VASP, from PBEsol's ground state, in PBEsol, then r²SCAN (262 atoms): 1,226 s on 32 vCPUs (AMD EPYC)."]}